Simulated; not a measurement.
{"stack_from_the_bottom_up": "MoSi2(110) | 4 atomic planes of Ta(110) | MoSi2(110)", "subject": "The electrical resistance and the adhesion of a thin crystalline layer between two conductors, as at the floor of a via in a chip's wiring.", "series": ["Conductors on both sides of 4 atomic planes of Ta(110) (what changes is the conductor, and with it the match of the lattices)", "Liners between two crystals of MoSi2(110) (what changes is the liner, which is one sheet, a film of about 1 nm, or a few such films)"], "method": {"structure": "Plane-wave PAW r²SCAN in our DFT code, at 0 K, with a smooth cutoff centred on 450 eV and no spin–orbit coupling. The slab has 118 atoms and 53 Å², with vacuum beyond it and a dipole correction. Its crystals share one plane lattice, at which each bulk was relaxed along the normal. Each lead's outer planes keep that bulk's spacing, and the upper ones move as one block. The rest was relaxed with 16 k-points in the plane and 0.2 eV of Gaussian smearing, without spin.", "search": "The learned potentials PET-MAD-XS and PET-MAD proposed forms, in 360 relaxations and short anneals. Those varied each crystal's translation and twin, and the number of each lead's atoms at its face (by whole formula units), which come from or go to its bulk. 2 of 2 independent searches ended within 0.01 J/m² of PET-MAD's lowest. r²SCAN relaxed 2 forms, and the lowest that kept both leads' crystals whole is given, whose start PET-MAD had put 0.01 J/m² over its own. The faces, their terminations and orientation, and the repeat were chosen, and not searched. The interfaces were kept sharp, so mixing and reaction weren't tried.", "resistance": "Landauer transmission at zero bias between two semi-infinite perfect crystals, from plane-wave PAW DFT in our DFT code, in r²SCAN, PBEsol and LAK (the meta-GGA of Lebeda, Aschebrock and Kümmel), all on one structure. The junction's potential comes from a slab of 208 atoms, with about 15 Å or more of each crystal, k-points that span 38 Å or more, a Gaussian smearing of 0.1 eV and no search for lower electronic states. Each crystal's potential comes from a bulk run of its own. The plane waves fade out smoothly around 450 eV in r²SCAN, 300 eV in PBEsol and 570 eV in LAK. The conductance per area, G, is averaged over the electrons' energies at 300 K, with the atoms at rest, and is summed over 90 inequivalent k-points in r²SCAN, on a fixed mesh of 22×8. With G₁ and G₂ the perfect crystals' ballistic conductances, the specific resistance is 1/G − (1/G₁ + 1/G₂)/2, a formula that takes the arriving electrons' directions to be randomised. 1 fΩ m² is 10⁻¹⁵ Ω m².", "adhesion": "The work of adhesion parts two materials. A bare lead is left with a perfect, pure face, for which any atoms come from or go to its bulk, and a film stays on its other side. The stack has the same layers from both ends, so only its upper side was parted. Each half keeps the stack's plane lattice, and was shaken and relaxed by r²SCAN, with no search for reconstructions. The energies are single points with 32 k-points and 0.15 eV of smearing, extrapolated to none, each with a search for lower electronic states, which tries other magnetic orders in r²SCAN only. PBEsol and RPBE use r²SCAN's structures, scaled evenly to their own mean volume of the two leads."}, "checks_and_errors": {"resistance": "This method missed its lab check. On sharp joins of 27 pairs of elemental metals, the main method differed from the resistances measured in cold, mostly sputtered multilayers by a factor of 1.8 on average, with 16 too high, and several off by over threefold. A magnet counted by a quarter of the sum of its two spins' resistances. Without the 4 pairs that mix most in those samples the mean factor was 1.6. Where two pairs' measurements differ by over 75%, it ordered them rightly 83% of the time. Through a layer of h-BN it was many orders of magnitude under the one measurement, whose transferred sheet may not have been in clean contact. We found no usable measurement for a conducting liner, a residue or a compound's join. As a second code, SIESTA with TBtrans repeated 88 of our smaller junctions in PBEsol, on the same structures and by the same formula. Of those, 53 had a liner or residue, and 81 were drawn at random. It gave no result on 2 more. It hadn't finished 2 more. Our DFT code's whole resistance differed from SIESTA's by a median 1.9%, and by at most 17%.", "adhesion": "Works of adhesion missed our lab check, on 12 similar pairs, nearly all with Cu. Clean cells at 0 K differed from the measurements, most of which were made hot, by 99% of their size on average (10 too high).", "our_tests_of_these_stacks": "In 12 stacks, longer leads with refined k-points moved the resistance by under 4%, but by 9% through graphene. In eight, denser k-points moved the work by under 1%. Relaxing 4 Å more of each lead moved the work by up to 3%, and the resistance by up to 4% in six joins and by 5, 9 and 21% through three crystalline films. In 11 such stacks drawn at random, a search of twice the effort from another seed found a form over 0.01 J/m² lower once, by 0.08 J/m². The match matters more: Mo(001) | TiN(001) | Mo(001) had about three times the resistance and twice the adhesion with Mo[100] along TiN[110], atom for atom, as with their cube axes aligned, at 8:9 cells. ", "limits": "The film has no vacancies or grain boundaries, and its atoms are at rest, so it lacks a real film's own resistivity, and its resistance needn't rise with its thickness. A real liner is often amorphous, off its formula or oxidised. A small repeat has no widely spaced misfit dislocations, and fixes the crystals' orientation and strain."}, "layers_in_r²SCAN": {"lower MoSi2": {"crystal": "C11b", "surface_cells": 3, "principal_strains_in_the_plane_percent": [1.1, -0.5], "strain_along_the_normal_percent": 0.0}, "Ta": {"crystal": "bcc", "surface_cells": 7, "principal_strains_in_the_plane_percent": [0.9, -2.1], "height_from_its_lowest_atom_to_its_highest_A": 7.16, "mean_and_largest_distance_of_an_atom_from_its_crystal's_site_A": [0.05, 0.11], "least_angle_between_its_closest_rows_and_those_of_the_crystal_below_deg": 6}, "upper MoSi2": {"crystal": "C11b", "surface_cells": 3, "principal_strains_in_the_plane_percent": [1.1, -0.5], "strain_along_the_normal_percent": 0.0, "least_angle_between_its_closest_rows_and_those_of_the_crystal_below_deg": 6}, "atoms_added_to_the_lower_and_the_upper_lead's_perfect_face": [0, 0]}, "resistance": {"by_method": {"r²SCAN": {"specific_resistance_fOhm_m2": 10.3, "conductance_per_fOhm_m2": 0.05328, "perfect_crystal's_ballistic_conductance_per_fOhm_m2": 0.119, "percent_of_channels_reflected": 55.1, "change_in_the_resistance_on_every_other_k_point_percent": -3.8}, "PBEsol": {"specific_resistance_fOhm_m2": 10.0, "conductance_per_fOhm_m2": 0.05456, "perfect_crystal's_ballistic_conductance_per_fOhm_m2": 0.12, "percent_of_channels_reflected": 54.6, "program's_estimate_of_the_k_sum's_error_in_the_conductance_percent": 1.0}, "LAK": {"specific_resistance_fOhm_m2": 11.4, "conductance_per_fOhm_m2": 0.04759, "perfect_crystal's_ballistic_conductance_per_fOhm_m2": 0.105, "percent_of_channels_reflected": 54.5, "program's_estimate_of_the_k_sum's_error_in_the_conductance_percent": 0.9}}, "range_across_methods_as_percent_of_their_mean": 13.7, "what_it_adds_to_a_via_of_10_by_10_nm_in_r²SCAN_ohm": 103}, "adhesion": {"Ta | upper MoSi2": {"work_of_adhesion_J_m2": {"r²SCAN": 4.42, "PBEsol": 4.57, "RPBE": 3.84}, "work_functions_of_the_parted_faces_in_r²SCAN_eV": {"lower half": 4.87, "upper half": 4.13}}}, "with_copper_for_comparison": {"Cu(111) | 4 atomic planes of Ta(110) | Cu(111)": {"specific_resistance_fOhm_m2": {"r²SCAN": 1.41, "PBEsol": 1.27, "LAK": 1.63}, "work_of_adhesion_J_m2": {"r²SCAN": 3.49, "PBEsol": 3.61, "RPBE": 2.76}}}, "bonds_and_charges_in_r²SCAN": {"lower MoSi2 | Ta": {"spacing_of_the_two_first_layers_A": 2.33, "their_ranges_of_heights_A": [0.17, 0.1], "pairs_of_the_two_materials": {"Si-Ta": {"shortest_A": 2.63, "within_3.07_A": {"per_nm2": 22.5, "mean_A": 2.72}}, "Mo-Ta": {"shortest_A": 2.73, "within_3.48_A": {"per_nm2": 15.0, "mean_A": 2.94}}}, "atoms_at_the_interface": {"lower MoSi2": {"Si": {"atoms": 6, "mean_bader_charge_e": -0.35}, "Mo": {"atoms": 3, "mean_bader_charge_e": -0.01}}, "Ta": {"Ta": {"atoms": 7, "mean_bader_charge_e": 0.27}}}}, "Ta | upper MoSi2": {"spacing_of_the_two_first_layers_A": 2.33, "their_ranges_of_heights_A": [0.1, 0.17], "pairs_of_the_two_materials": {"Ta-Si": {"shortest_A": 2.63, "within_3.07_A": {"per_nm2": 24.3, "mean_A": 2.74}}, "Ta-Mo": {"shortest_A": 2.73, "within_3.48_A": {"per_nm2": 15.0, "mean_A": 2.94}}}, "atoms_at_the_interface": {"Ta": {"Ta": {"atoms": 7, "mean_bader_charge_e": 0.27}}, "upper MoSi2": {"Mo": {"atoms": 3, "mean_bader_charge_e": -0.01}, "Si": {"atoms": 6, "mean_bader_charge_e": -0.35}}}}, "the leads' deeper relaxed planes": {"lower MoSi2": {"Si": {"atoms": 12, "mean_bader_charge_e": -0.08}, "Mo": {"atoms": 6, "mean_bader_charge_e": 0.18}}, "upper MoSi2": {"Mo": {"atoms": 6, "mean_bader_charge_e": 0.18}, "Si": {"atoms": 12, "mean_bader_charge_e": -0.08}}}, "net_bader_charge_e_per_nm2": {"lower MoSi2": -3.8, "Ta": 7.6, "upper MoSi2": -3.8}}, "notes": ["In r²SCAN, PBEsol and LAK: a crystal has few channels. "], "structure": {"about": "The relaxed slab. Its first 18 atoms and its next 18 are perfect crystal, which the lower and the upper lead continue.", "cell_A": [[4.5766, 0.0, 0.0], [-2.2883, 11.6738, 0.0], [0.0, 0.0, 43.0]], "atoms_A": [["Si", 2.288, 9.064, 8.763], ["Si", 0.0, 5.173, 8.763], ["Si", 2.288, 1.282, 8.763], ["Si", 0.0, 10.392, 8.763], ["Si", 2.288, 6.501, 8.763], ["Si", 0.0, 2.61, 8.763], ["Mo", 0.0, 0.0, 8.763], ["Mo", 0.0, 7.783, 8.763], ["Mo", 2.288, 3.891, 8.763], ["Si", 0.0, 9.064, 6.5], ["Si", 2.288, 5.173, 6.5], ["Si", 0.0, 1.282, 6.5], ["Si", 2.288, 10.392, 6.5], ["Si", 0.0, 6.501, 6.5], ["Si", 2.288, 2.61, 6.5], ["Mo", 2.288, 0.0, 6.5], ["Mo", 2.288, 7.783, 6.5], ["Mo", 0.0, 3.891, 6.5], ["Mo", 0.002, 3.902, 34.045], ["Mo", 2.291, 0.011, 34.045], ["Mo", 2.291, 7.794, 34.045], ["Si", 2.291, 2.621, 34.045], ["Si", 2.291, 10.403, 34.045], ["Si", 0.002, 6.512, 34.045], ["Si", 0.002, 1.293, 34.045], ["Si", 0.002, 9.075, 34.045], ["Si", 2.291, 5.184, 34.045], ["Mo", 2.291, 3.902, 36.307], ["Mo", 0.002, 0.011, 36.307], ["Mo", 0.002, 7.794, 36.307], ["Si", 0.002, 2.621, 36.307], ["Si", 0.002, 10.403, 36.307], ["Si", 2.291, 6.512, 36.307], ["Si", 2.291, 1.293, 36.307], ["Si", 2.291, 9.075, 36.307], ["Si", 0.002, 5.184, 36.307], ["Si", 0.156, 9.049, 15.621], ["Si", 2.211, 5.198, 15.551], ["Si", -0.046, 1.3, 15.564], ["Si", 2.333, 10.373, 15.563], ["Si", 0.077, 6.476, 15.551], ["Si", 2.132, 2.625, 15.622], ["Mo", 2.288, 0.0, 15.51], ["Mo", 2.348, 7.779, 15.457], ["Mo", -0.06, 3.895, 15.457], ["Si", 2.308, 9.074, 13.282], ["Si", 0.002, 5.187, 13.272], ["Si", 2.266, 1.298, 13.304], ["Si", 0.022, 10.375, 13.304], ["Si", 2.286, 6.486, 13.272], ["Si", -0.02, 2.6, 13.282], ["Mo", 0.0, 0.0, 13.302], ["Mo", 0.021, 7.784, 13.273], ["Mo", 2.267, 3.889, 13.274], ["Si", 0.001, 9.07, 11.028], ["Si", 2.288, 5.174, 11.026], ["Si", -0.001, 1.282, 11.032], ["Si", 2.289, 10.391, 11.032], ["Si", 0.0, 6.5, 11.025], ["Si", 2.287, 2.604, 11.028], ["Mo", 2.288, 0.0, 11.022], ["Mo", 2.29, 7.785, 11.012], ["Mo", -0.002, 3.889, 11.012], ["Ta", 3.507, 2.429, 17.854], ["Ta", 1.222, 4.146, 17.85], ["Ta", -1.144, 5.838, 17.825], ["Ta", 1.067, 7.529, 17.849], ["Ta", -1.218, 9.247, 17.854], ["Ta", 1.109, 10.845, 17.926], ["Ta", 1.181, 0.832, 17.927], ["Ta", 3.437, 0.847, 20.258], ["Ta", 1.159, 2.503, 20.264], ["Ta", 3.449, 4.179, 20.228], ["Ta", 1.144, 5.838, 20.253], ["Ta", -1.16, 7.497, 20.227], ["Ta", 1.13, 9.173, 20.263], ["Ta", -1.148, 10.829, 20.258], ["Ta", 1.139, 10.829, 22.548], ["Ta", 1.148, 0.847, 22.549], ["Ta", 3.447, 2.503, 22.543], ["Ta", 1.16, 4.179, 22.579], ["Ta", -1.144, 5.838, 22.554], ["Ta", 1.129, 7.497, 22.578], ["Ta", -1.158, 9.173, 22.542], ["Ta", 1.07, 9.247, 24.951], ["Ta", -1.182, 10.843, 24.879], ["Ta", 3.466, 0.83, 24.881], ["Ta", 1.218, 2.429, 24.954], ["Ta", 3.511, 4.147, 24.958], ["Ta", 1.147, 5.84, 24.982], ["Ta", -1.22, 7.53, 24.956], ["Mo", 2.23, 3.906, 27.351], ["Mo", 0.003, 0.011, 27.297], ["Mo", 0.062, 7.789, 27.349], ["Si", -0.154, 2.636, 27.186], ["Si", 0.049, 10.386, 27.242], ["Si", 2.365, 6.486, 27.257], ["Si", 2.247, 1.313, 27.246], ["Si", 2.447, 9.059, 27.184], ["Si", -0.077, 5.208, 27.255], ["Mo", -0.02, 3.9, 29.534], ["Mo", 2.291, 0.011, 29.505], ["Mo", 2.312, 7.795, 29.533], ["Si", 2.271, 2.611, 29.525], ["Si", 2.312, 10.386, 29.503], ["Si", -0.001, 6.497, 29.534], ["Si", -0.019, 1.31, 29.504], ["Si", 0.023, 9.085, 29.524], ["Si", 2.292, 5.198, 29.535], ["Mo", 2.288, 3.9, 31.795], ["Mo", 0.002, 0.011, 31.785], ["Mo", 0.004, 7.796, 31.795], ["Si", 0.001, 2.615, 31.78], ["Si", 0.003, 10.402, 31.775], ["Si", 2.291, 6.511, 31.782], ["Si", 2.29, 1.293, 31.776], ["Si", 2.292, 9.081, 31.779], ["Si", 0.002, 5.185, 31.782]]}, "run_times": ["r²SCAN relaxation of a bulk crystal, in our DFT code (3 atoms): 11 s on 16 vCPUs (AMD EPYC).", "r²SCAN relaxation of a bulk crystal, in our DFT code (1 atoms): 5 s on 8 vCPUs (AMD EPYC).", "r²SCAN relaxation of the bulk crystals on their common plane lattice, in our DFT code (3 atoms): 64 s on 16 vCPUs (AMD EPYC).", "search for the stack's forms with the learned potentials PET-MAD-XS and PET-MAD, 2 runs (118 atoms): 333 to 542 s each on 16 vCPUs (AMD EPYC, Intel Xeon).", "r²SCAN relaxation of the stack, in our DFT code, 2 runs (118 atoms): 25 to 26 s each on one H200.", "r²SCAN single point, in our DFT code, 3 runs (45 to 118 atoms): 36 to 67 s each on one H200.", "r²SCAN relaxation of one of the parted halves, in our DFT code, 2 runs (45 to 73 atoms): 11 to 16 s each on one H200.", "PBEsol relaxation of a bulk crystal, in our DFT code (3 atoms): 13 s on 16 vCPUs (AMD EPYC).", "PBEsol single point, in our DFT code, 3 runs (45 to 118 atoms): 16 to 44 s each on one H200.", "RPBE relaxation of a bulk crystal, in our DFT code (3 atoms): 14 s on 16 vCPUs (AMD EPYC).", "RPBE single point, in our DFT code, 3 runs (45 to 118 atoms): 17 to 43 s each on one H200.", "r²SCAN transmission in our DFT code (208 atoms): 93 s on one H200.", "PBEsol transmission in our DFT code, 2 runs (208 atoms): 70 to 380 s each on one H200.", "LAK transmission in our DFT code, 2 runs (208 atoms): 113 to 555 s each on one H200."]}